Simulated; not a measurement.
{"material": "amorphous Ga₂₅As₂₄Ge₂₀Se₃₁", "family": "selector and phase-change alloys", "design": {"base": "Se", "second": "Ge", "second_percent": 20, "third": "Ga", "third_percent": 25, "fourth": "As", "fourth_percent": 24}, "nominal_atomic_percent": {"As": 24.0, "Ga": 25.0, "Ge": 20.0, "Se": 31.0}, "method": "One cell of this glass, which learned potentials quenched from the melt and DFT then relaxed. One cell's values scatter about the glass's. The melts were cooled under a load, which was chosen to bring six trial glasses near their measured densities. So fast a quench leaves more disorder than a real glass has, and the composition may really crystallise or unmix. VASP then calculated the cells in r²SCAN+rVV10 at one k-point, without spin. A cell counts as relaxed if no force is over 0.15 eV/Å. A learned potential proposes how the ions follow a strain or a field, and directions in which it slides are pinned. That can leave one cell's modulus a fifth too high. The moduli are Voigt's averages, an upper bound. Neighbours are counted within 0.4 Å of the sum of their covalent radii but not across four-membered rings, and their means are over the atoms. The mean bond length averages each kind of bond's median. The formation energy is from the elements' crystals and molecules, whose runs had their own cutoff and k-meshes, with no correction. The electrons' responses are plain r²SCAN's. The spectrum is of independent electrons on a finer mesh, with the empty bands raised by HSE06's shift. Tauc's line is fitted where α is 100,000 to 400,000 per cm. The index is at 1550 nm, from that spectrum alone. The index leaves out the defects' absorption, below the Tauc gap or under 0.25 eV in r²SCAN. A nearly gapless cell's index can be a fifth from the others'.", "check_against_measurements": {"summary": "Against measurements on chalcogenide films and glasses, this method's mean error, and its root-mean-square error in a change, were: density 3% low and 4% (32 cases, and 1 with no value); Young's modulus 14% low and 20% (32 cases); index 7% high and 11% (18 cases); dielectric constant κ 4% high and 24% (8 cases, and 2 with no value); Tauc gap 22% low and 29% (27 cases). Over amorphous materials of all sorts, they were 1% high and 2% for 50 bond lengths, and 1% high and 13% for 53 coordination numbers. Between like materials the Tauc gap did no better than predicting no change. There were too few cases to judge dielectric constant κ. No formation energy or thermal conductivity was compared.", "properties": {"density": {"bar": "met", "least_change_taken_as_resolved": "10%"}, "Young's modulus": {"bar": "missed, with an error in a change of 20%, against a bar of 13% and 44% for predicting no change", "least_change_taken_as_resolved": "22%"}, "refractive index": {"bar": "missed, with an error in a change of 11%, against a bar of 3.5% and 22% for predicting no change", "least_change_taken_as_resolved": "13%"}, "mean bond length": {"bar": "missed, with an error in a change of 2.7% among films, against a bar of 2% and 22% for predicting no change", "least_change_taken_as_resolved": "4%"}, "mean coordination number": {"bar": "missed, with an error in a change of 13% (15% among films), against a bar of 10% and 69% for predicting no change", "least_change_taken_as_resolved": "17%"}}, "failed": {"Tauc gap, between like materials": "an error in a change of 29%, against a bar of 9% and 24% for predicting no change"}}, "atoms_in_the_cell": {"As": 24, "Ga": 26, "Ge": 20, "Se": 31}, "density_g_per_cm3": 5.066, "youngs_modulus_gpa": 50.678, "mean_coordination": 3.307, "mean_bond_length_angstrom": 2.471, "formation_energy_ev_per_atom": -0.237, "bulk_modulus_gpa": 35.865, "shear_modulus_gpa": 20.039, "failures": [], "structure_from_the_learned_potential": {"cubic_cell_side_angstrom": 13.547, "positions_angstrom": {"As": [[11.481, 11.281, 6.498], [13.155, 9.677, 7.178], [0.987, 2.844, 3.516], [8.459, 2.343, 6.632], [1.021, 4.252, 1.46], [4.201, 6.241, 0.045], [7.507, 5.626, 4.231], [6.437, 1.74, 10.049], [8.29, 2.04, 2.224], [7.704, 11.826, 2.923], [2.865, 11.007, 8.969], [4.881, 11.72, 11.117], [4.593, 3.559, 3.071], [4.212, 1.139, 3.035], [4.196, 11.915, 0.958], [13.449, 7.927, 5.454], [7.401, 5.874, 8.329], [5.861, 10.79, 13.194], [0.991, 7.194, 10.033], [12.393, 6.641, 9.049], [4.023, 2.267, 12.789], [7.39, 0.965, 0.171], [9.817, 11.627, 12.595], [7.011, 12.482, 10.241]], "Ga": [[8.839, 10.848, 10.287], [2.469, 5.935, 8.603], [0.63, 11.475, 0.074], [4.401, 9.15, 8.58], [11.618, 8.9, 9.245], [2.344, 7.96, 5.54], [10.214, 6.79, 1.002], [3.336, 0.274, 11.354], [1.244, 9.747, 10.314], [12.076, 2.977, 3.808], [12.644, 13.444, 6.392], [3.497, 7.44, 2.091], [6.934, 0.472, 3.789], [10.347, 0.692, 9.411], [9.182, 4.677, 9.695], [5.738, 6.251, 10.109], [9.223, 10.425, 4.916], [0.42, 7.562, 13.328], [12.081, 12.996, 2.476], [6.314, 1.275, 6.061], [9.9, 6.126, 4.707], [12.96, 5.912, 6.729], [6.648, 12.025, 7.89], [8.137, 8.133, 7.879], [4.608, 2.787, 8.808], [0.548, 2.839, 9.159]], "Ge": [[8.579, 2.387, 9.098], [11.761, 10.595, 0.285], [5.166, 11.562, 3.3], [0.707, 1.833, 13.273], [0.694, 6.01, 3.285], [10.662, 2.913, 1.718], [1.312, 5.576, 12.027], [11.184, 5.59, 10.933], [7.081, 4.374, 6.405], [6.606, 5.786, 0.439], [1.724, 1.023, 1.977], [6.911, 4.085, 2.319], [6.461, 2.892, 12.223], [11.939, 1.095, 0.582], [7.783, 12.091, 0.499], [3.435, 4.091, 0.956], [5.009, 0.668, 0.822], [7.485, 8.285, 3.41], [1.667, 11.081, 6.852], [10.158, 11.961, 8.475]], "Se": [[13.029, 3.86, 11.154], [8.607, 12.679, 6.679], [9.259, 8.481, 10.056], [10.579, 0.323, 12.129], [1.25, 4.313, 7.268], [7.923, 7.783, 0.932], [0.997, 13.208, 11.943], [4.832, 13.262, 7.04], [3.948, 7.165, 7.221], [3.099, 6.139, 4.112], [5.16, 8.968, 3.062], [11.27, 4.389, 5.767], [12.548, 10.727, 10.41], [11.534, 8.296, 13.013], [7.456, 5.567, 11.688], [1.136, 8.174, 2.068], [0.94, 12.273, 2.441], [2.571, 1.389, 9.172], [12.227, 1.641, 8.135], [2.981, 10.193, 5.124], [10.168, 4.583, 0.074], [9.962, 7.983, 6.351], [1.394, 13.287, 6.003], [3.879, 4.694, 10.154], [5.059, 8.396, 10.73], [11.171, 10.77, 2.587], [11.303, 0.707, 4.459], [4.825, 3.398, 6.419], [1.867, 9.593, 12.681], [11.188, 7.233, 3.054], [6.386, 9.678, 7.166]]}}, "structure_relaxed_by_dft": {"cubic_cell_side_angstrom": 13.503, "positions_angstrom": {"As": [[11.453, 11.187, 6.458], [13.159, 9.629, 7.183], [1.022, 2.825, 3.556], [8.387, 2.354, 6.658], [0.968, 4.212, 1.467], [4.16, 6.238, 0.043], [7.414, 5.629, 4.22], [6.344, 1.802, 10.116], [8.269, 2.038, 2.214], [7.6, 11.842, 3.014], [2.857, 10.99, 8.949], [4.977, 11.632, 11.092], [4.533, 3.551, 3.008], [4.236, 1.12, 2.971], [4.237, 11.839, 0.887], [13.429, 7.907, 5.437], [7.369, 5.846, 8.361], [5.96, 10.722, 13.154], [0.945, 7.156, 9.983], [12.304, 6.624, 8.989], [3.933, 2.264, 12.691], [7.415, 0.997, 0.127], [9.819, 11.627, 12.559], [7.059, 12.44, 10.164]], "Ga": [[8.831, 10.817, 10.268], [2.444, 5.911, 8.568], [0.678, 11.414, 0.068], [4.409, 9.136, 8.554], [11.559, 8.888, 9.224], [2.364, 7.92, 5.557], [10.184, 6.779, 1.017], [3.36, 0.207, 11.209], [1.235, 9.696, 10.27], [12.06, 2.929, 3.836], [12.585, 13.376, 6.376], [3.427, 7.398, 2.092], [6.913, 0.56, 3.813], [10.331, 0.652, 9.401], [9.231, 4.645, 9.597], [5.708, 6.204, 10.138], [9.299, 10.284, 4.785], [0.352, 7.555, 13.282], [12.084, 12.953, 2.458], [6.24, 1.295, 6.072], [9.822, 6.085, 4.704], [12.899, 5.898, 6.695], [6.647, 11.972, 7.82], [8.073, 8.103, 7.84], [4.571, 2.811, 8.8], [0.559, 2.84, 9.147]], "Ge": [[8.519, 2.347, 9.12], [11.767, 10.608, 0.262], [5.074, 11.584, 3.294], [0.797, 1.827, 13.128], [0.654, 5.976, 3.327], [10.683, 2.899, 1.743], [1.227, 5.56, 11.996], [11.117, 5.633, 10.921], [7.014, 4.394, 6.429], [6.571, 5.828, 0.489], [1.767, 1.024, 1.964], [6.863, 4.064, 2.311], [6.346, 3.017, 12.267], [11.969, 1.088, 0.539], [7.816, 12.073, 0.575], [3.379, 4.071, 0.896], [5.009, 0.654, 0.718], [7.377, 8.263, 3.478], [1.694, 11.039, 6.804], [10.115, 11.907, 8.424]], "Se": [[12.942, 3.819, 11.137], [8.606, 12.571, 6.582], [9.208, 8.453, 10.007], [10.489, 0.411, 12.094], [1.22, 4.291, 7.233], [7.923, 7.82, 0.998], [0.988, 13.12, 11.866], [4.784, 13.214, 7.062], [3.973, 7.118, 7.23], [3.085, 6.093, 4.116], [5.106, 8.994, 2.858], [11.196, 4.346, 5.763], [12.514, 10.713, 10.395], [11.457, 8.303, 12.959], [7.451, 5.557, 11.721], [1.068, 8.148, 2.075], [1.011, 12.217, 2.437], [2.541, 1.398, 9.073], [12.193, 1.624, 8.136], [3.041, 10.136, 5.099], [10.236, 4.555, 0.092], [9.946, 7.884, 6.391], [1.367, 13.224, 5.903], [3.809, 4.684, 10.156], [5.17, 8.411, 10.68], [11.158, 10.74, 2.586], [11.241, 0.681, 4.447], [4.768, 3.43, 6.402], [1.89, 9.488, 12.636], [11.167, 7.179, 3.084], [6.348, 9.628, 7.048]]}}, "run_times": ["melt and quench on a learned NEP in LAMMPS, and an anneal on PET-MAD-S 1.6, 6 runs (99 to 101 atoms): 1,168 to 1,708 s each on 4 vCPUs (AMD EPYC).", "r²SCAN+rVV10 relaxation in VASP, 6 runs (99 to 101 atoms): 306 to 936 s each on 16 vCPUs (AMD EPYC, Intel Xeon).", "r²SCAN response to a field in VASP, with no result: 5,063 s on 16 vCPUs (AMD EPYC).", "r²SCAN+rVV10 elastic constants in VASP, 6 runs (99 to 101 atoms): 746 to 939 s each on 16 vCPUs (AMD EPYC).", "HSE06 levels in VASP, 4 runs (99 to 101 atoms): 155 to 285 s each on 16 vCPUs (AMD EPYC).", "r²SCAN optical spectrum in VASP, 4 runs (99 to 101 atoms): 325 to 504 s each on 16 vCPUs (AMD EPYC).", "r²SCAN response to a field in VASP, 3 runs (99 to 101 atoms): 1,514 to 2,181 s each on 16 vCPUs (AMD EPYC).", "r²SCAN+rVV10 force constants in VASP, 3 runs (99 to 101 atoms): 582 to 808 s each on 16 vCPUs (AMD EPYC)."]}